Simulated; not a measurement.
{"formula": "NiIr", "space_group": "P4/mmm", "property": "electric field gradients and quadrupole couplings", "method": {"name": "r²SCAN", "program": "our DFT code", "known_error": "These runs use our DFT code's usual PAW data, as the ground state did."}, "notes": ["The gradients are for atoms at rest. Vzz is the tensor's principal value of largest size. A coupling is the size of eQVzz/h, for the isotope's tabulated quadrupole moment Q (Stone, IAEA, INDC(NDS)-0833, 2021).", "Spin–orbit coupling is left out, which can move the gradients at and beside Ir. In our tests it moved some heavy elements' by next to nothing, and Bi's in Bi₂Se₃ by over half.", "The gradients are those of the magnetic state, whose order, uneven filling of the orbitals or slight distortion can give a site a gradient or an asymmetry that the structure's symmetry forbids. Where it makes a site's atoms differ, the largest is given. An NQR line leaves out the hyperfine field of that order, which would split it."], "caution": "Some of these results are doubtful; see the notes after them.", "values": {"sites": {"Ni": {"Vzz_1e21_V_per_m2": 0.66, "asymmetry": 0.0, "isotope": "61Ni", "quadrupole_coupling_size_MHz": 2.57, "highest_NQR_line_MHz": 1.28}, "Ir": {"Vzz_1e21_V_per_m2": 7.06, "asymmetry": 0.0, "Vzz_axis": "along c", "isotope": "191Ir", "quadrupole_coupling_size_MHz": 139, "highest_NQR_line_MHz": 69.7}}}, "structure": {"cell": {"a": 2.653, "c": 3.541}, "sites": [["Ni", "1a", 0, 0, 0], ["Ir", "1d", 0.5, 0.5, 0.5]], "relaxed_in": "r²SCAN", "starting_structure": "a calculated one from the Alexandria database"}, "ground_state": {"method": "r²SCAN", "program": "our DFT code", "energy_above_hull_meV_per_atom": 71, "magnetic_order": "antiferromagnetic"}, "notes_on_the_results": {"notes": ["By Löwdin's projections in our DFT code, Ir's d orbitals hold 7.99 electrons, and dxy + dx²−y² − (dxz + dyz)/2 − dz² is −0.09, with z along the axis of Vzz. These counts move charge from anions to cations, so they compare only between sites with like neighbours, and to about 0.03 electron. A positive imbalance makes Vzz more positive, but uneven p orbitals, which aren't counted, often outweigh it.", "The gradient at Ir is less sure than the known error says.", "The gradient at Ni is less sure than the known error says. In our repeats of gradients over 0.3 × 10²¹ V/m² that passed our other checks, our DFT code's and VASP's sizes differed by over a quarter at 17 of 48 sites of Ni, against 4% of the sites of most other elements.", "At Ni, a coarser mesh of k-points may change the gradient by up to a quarter, or by 0.04 × 10²¹ V/m² where it is small.", "The remaining notes are on the crystal's structure and ground state.", "The crystal lies 71 meV per atom above another structure of this formula, one from Alexandria in space group I4_1/amd.", "DFT often gives a metal weak moments that the real one lacks, so this one's may not be real.", "Spin–orbit coupling takes the ground state's largest spin moment from 0.54 to 0.37 μB."]}, "run_times": {"this_property": ["Our DFT code, r²SCAN single point with electric field gradients (4 atoms, 21,296 k-points, spin-polarised): 2.4 min on 16 vCPUs (Intel Xeon).", "Our DFT code, r²SCAN single point with electric field gradients on a coarser k-mesh as a check (4 atoms, 8,192 k-points, spin-polarised): 1.8 min on 4 vCPUs (Intel Xeon).", "Our DFT code, r²SCAN single point (4 atoms, 4,500 k-points, spin-polarised): 57 s on 4 vCPUs (AMD EPYC).", "Together these used 48 vCPU-minutes."]}}